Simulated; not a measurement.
{"formula": "RaIn2Te4", "space_group": "I422", "property": "relaxed structure and formation energy", "method": {"name": "r²SCAN+rVV10", "program": "dft", "known_error": "On compounds with a large volume per atom in our tests, it missed measured formation enthalpies by 0.06 eV per atom and volumes by 1.7% on average."}, "notes": ["A learned potential took the relaxation's first steps, and DFT finished it. No distortion of lower symmetry was looked for, except any that an order of spins or orbitals brings, so the crystal may be unstable against one.", "The values with spin–orbit coupling rest on a further run, with no atom moved. All the others leave it out.", "The hull is built from a list of measured and predicted phases of these elements, in the same method. Most of those were relaxed by a learned potential and then loosely by DFT, which in a few left the potential's cell as it was.", "The formation energy is relative to bcc Ra, fcc In and trigonal Te.", "Nearly all the compounds of Ra from which the hull is built are copies of like elements' compounds, so a missing competing phase is likelier than usual.", "Radium has no stable isotope, so this crystal is radioactive.", "The gap in r²SCAN+rVV10 is typically 20 to 30% too narrow, by our tests.", "With spin–orbit coupling a gap in r²SCAN+rVV10 is usually too narrow, so it needn't be nearer the real one than the gap without."], "values": {"formation_energy_eV_per_atom": -0.927, "energy_above_hull_meV_per_atom": 9, "cohesive_energy_eV_per_atom": 3.35, "band_gap_eV": 1.22, "gap_is_direct": false, "least_direct_gap_eV": 1.5, "density_g_per_cm3": 5.89, "volume_Å3_per_atom": 38.89, "magnetic_order": "none", "formation_energy_with_spin_orbit_eV_per_atom": -0.922, "band_gap_with_spin_orbit_eV": 1.0, "least_direct_gap_with_spin_orbit_eV": 1.47, "dimensions_of_bonding": 3, "is_polar": false, "nearest_neighbours_Å": {"In–Te": 2.82, "Ra–Te": 3.68}, "neighbours": {"Ra": "8 Te at 3.68 Å", "In": "4 Te at 2.82 Å [InTe₄ tetrahedron, angles 101 to 114°]", "Te": "2 In at 2.82 Å (79° apart) and 2 Ra at 3.68 Å"}, "shortest_distances_of_other_pairs_Å": {"In–In": 3.57}, "lowest_mixture_of_other_formulas": [{"formula": "RaIn4Te7", "space_group": "Pmn2_1", "share_of_atoms": 0.571, "formation_energy_eV_per_atom": -0.693, "structure_is_by_analogy": true}, {"formula": "Ra2InTe4", "space_group": "P-1", "share_of_atoms": 0.333, "formation_energy_eV_per_atom": -1.326, "structure_is_by_analogy": true}, {"formula": "InTe", "space_group": "R3m", "share_of_atoms": 0.095, "formation_energy_eV_per_atom": -0.439, "structure_is_by_analogy": true}], "energy_above_that_mixture_meV_per_atom": -48}, "structure": {"cell": {"a": 8.735, "c": 7.136}, "sites": [["Ra", "2a", 0, 0, 0], ["In", "4c", 0, 0.5, 0], ["Te", "8j", 0.3236, 0.8236, 0.25]], "relaxed_in": "r²SCAN+rVV10", "before_relaxation": {"source": "a guess, made by putting other elements into another crystal's structure, with its cell estimated from like compounds, by learned potentials and a fit to DFT's volumes", "space_group": "I422", "cell": {"a": 8.82, "c": 7.253}, "sites": [["Ra", "2a", 0, 0, 0], ["In", "4c", 0, 0.5, 0], ["Te", "8j", 0.3265, 0.8265, 0.25]]}}, "notes_on_the_results": {"notes": ["Through its 8 Te, Ra shares edges with 4 In, and corners with 8 Ra and 8 In. Through its 4 Te, In shares edges with 2 Ra and 2 In, and corners with 4 Ra.", "The crystal lies 9 meV per atom above another structure of this formula, one built by analogy with a form of BaIn₂Te₄, in space group Cccm. That structure has a formation energy of −0.936 eV per atom and 39.3 Å³ per atom, and is listed with 14 atoms in its primitive cell. On its own mesh of k-points, that structure's gap is 1.4 eV in r²SCAN+rVV10.", "The relaxed crystal is itself among the listed phases, one built by analogy with a form of BaIn₂Te₄.", "No moments survive from a start with parallel spins.", "The band gap is indirect, from Γ to the zone-boundary point k = (1, 0, 0). The least direct gap lies at the zone-boundary point k = (1, 0, 0). Here k is in the reciprocal axes of the conventional cell."]}, "run_times": {"relaxation_and_ground_state": ["The learned potential PET-MAD, first guess at the structure, which DFT may not use (7 atoms): 12 s on 4 vCPUs (AMD EPYC).", "r²SCAN+rVV10 single point, 2 runs (7 atoms): 19 s (3×3×3 k-mesh) and 74 s (32 k-points, spin-polarised) on 4 vCPUs (Intel Xeon).", "r²SCAN+rVV10 relaxation (7 atoms, 32 k-points, 8 steps): 3.7 min on 4 vCPUs (Intel Xeon).", "r²SCAN+rVV10 relaxation (7 atoms, 144 k-points, 4 steps): 32 s on 16 vCPUs (Intel Xeon).", "r²SCAN+rVV10 single point with band energies, 2 runs (7 atoms, 32 k-points): 30 s (bands at 6 k-points) and 40 s (bands at 36 k-points) on 4 vCPUs (Intel Xeon).", "r²SCAN+rVV10+SOC single point with band energies, 2 runs (7 atoms, 3×3×3 k-mesh): 45 s (bands at 9 k-points) and 2.3 min (with a search for the band edges over many further k-points) on 16 vCPUs (Intel Xeon).", "Together these used 84 vCPU-minutes."]}}